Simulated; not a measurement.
{"formula": "EuZn2P2", "space_group": "P-3m1", "property": "relaxed structure and ground state", "method": {"name": "LDA", "program": "dft", "in_general": "The crystal is relaxed with density functional theory in a plane-wave PAW code, using LDA, the local density approximation, with spin. DFT starts from a learned potential's guess (PET-MAD or PET-OMat) where that lies near the starting structure, and from the starting structure too where the guess goes far. A few collinear magnetic orders are tried wherever a moment survives, and the relaxation keeps the starting symmetry unless such an order lowers it. All this is at 0 K, for perfectly ordered crystals, without zero-point energy, spin–orbit coupling, a Hubbard U or long-range dispersion forces.", "caveats": ["Its PAW files were made for PBE, and in tests two programs' LDA formation energies typically differed by 0.01 eV per atom, and by 0.02 in oxides."]}, "values": {"volume_Å3_per_atom": 18.18, "density_g_per_cm3": 6.3, "formation_energy_eV_per_atom": -0.782, "band_gap_eV": 0.0, "magnetic_order": "ferromagnetic", "net_spin_moment_μB_per_formula_unit": 6.98, "largest_atomic_spin_moment_μB": 6.65}, "structure": {"cell": {"a": 3.977, "c": 6.636}, "sites": [["Eu", "1a", 0, 0, 0], ["Zn", "2d", "1/3", "2/3", 0.3632], ["P", "2d", "1/3", "2/3", 0.7352]], "relaxed_in": "LDA", "starting_structure": "a calculated one from the Materials Project", "before_relaxation": {"space_group": "P-3m1", "cell": {"a": 4.064, "c": 6.911}, "sites": [["Eu", "1a", 0, 0, 0], ["Zn", "2d", "1/3", "2/3", 0.3659], ["P", "2d", "1/3", "2/3", 0.7298]]}}, "notes_on_the_results": {"notes": ["Relaxed EuZn₂P₂: space group P-3m1, 5 atoms in the primitive cell, 18.18 Å³ per atom, 6.30 g/cm³", "Neighbours: Eu has 6 P at 2.89 Å and 6 Zn at 3.33 Å [EuP₆ octahedron, angles 87 to 93°]. Zn has 4 P (3 at 2.39 and 1 at 2.47 Å), 3 Zn at 2.93 Å and 3 Eu at 3.33 Å [ZnP₄ tetrahedron, angles 106 to 113°]. P has 4 Zn (3 at 2.39 and 1 at 2.47 Å) and 3 Eu at 2.89 Å. The shortest Eu–Eu distance is 3.98 Å.", "Formation energy: −0.782 eV per atom, from bcc Eu (space group Im-3m, antiferromagnetic in LDA), hcp Zn (space group P6_3/mmc) and black P (space group Cmce; measured enthalpies usually start from red P or else from white P, which lies higher).", "Magnetism: ferromagnetic, with a net moment of 6.98 μB per formula unit (μ₀M = 0.895 T). The moments within atomic spheres, whose radii are about 0.4 of each atom's shortest bond and so grow with it, are Eu 6.65 μB.", "This is the lowest state found from seven collinear starts. On the structure relaxed from parallel spins, rougher runs with fewer k-points give the states these energies in meV per Eu, by the share of Eu–Eu pairs that are opposed: parallel, 0; none at 3.98 Å, all at 6.64 Å and none at 6.89 Å, +8.7; 1/3 at 3.98 Å, none at 6.64 Å and 2/3 at 6.89 Å, +22; 2/3 at 3.98 Å, all at 6.64 Å and 2/3 at 6.89 Å, +31. With the full k-points, and relaxed only where that promised a gain, the best other state lies 8.3 meV per Eu higher. The list leaves out further states, from +32 up.", "Band gap (LDA): none, as the valence and conduction bands overlap, by at least 0.50 eV. The density of states at the Fermi level, averaged over about 0.1 eV, is 0.25 per eV per atom. Its spin polarisation is 78%, in favour of the majority spin. It isn't a half-metal: the minority spin has a gap of 0.64 eV, but the Fermi level lies 0.06 eV above it. But LDA puts europium's filled 4f states too high, which often closes a gap, and makes what is said of the two spins unreliable. The electrons here nearly fill whole bands, so the real crystal may well be a semiconductor."], "on_the_method": {"caveats": ["The density of states at the Fermi level, averaged over about 0.1 eV, is 0.25 per eV per atom. Its spin polarisation is 78%, in favour of the majority spin. It isn't a half-metal: the minority spin has a gap of 0.64 eV, but the Fermi level lies 0.06 eV above it. But LDA puts europium's filled 4f states too high, which often closes a gap, and makes what is said of the two spins unreliable."]}}, "run_times": {"this_calculation": ["LDA single point, 7 runs (spin-polarised): from 4 s (5 atoms, 144 k-points) to 15 s (5 atoms, 1,176 k-points) on 4 vCPUs, summing to 58 s.", "LDA single point, 5 runs (spin-polarised, light settings): from 5 s (10 atoms, 288 k-points) to 12 s (20 atoms, 144 k-points) on 16 vCPUs, summing to 44 s.", "LDA relaxation (5 atoms, 450 k-points, spin-polarised, 7 steps): 10 s on 4 vCPUs (AMD EPYC).", "LDA single point with band energies, 2 runs (5 atoms, 1,176 k-points, spin-polarised): 9 s (bands at 320 k-points) and 28 s (bands at 1,006 k-points) on 16 vCPUs.", "LDA single point with band energies, 2 runs (5 atoms, 1,176 k-points, spin-polarised): 10 s (bands at 1 k-point) and 11 s (bands at 33 k-points) on 4 vCPUs (AMD EPYC).", "Together these used 28 vCPU-minutes."]}}